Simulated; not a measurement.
{"formula": "Sc6Cu5Au", "space_group": "Cmmm", "property": "optical response and colour of a metal", "method": {"name": "r²SCAN", "program": "dft", "known_error": "In our tests on 21 metals, its reflectance near 633 nm missed the measured one by 4 percentage points in the median, but by 19 to 28 in copper, TiN and AuAl₂, and in an earlier test by 38 in VN."}, "notes": ["The spectrum is that of independent particles, without local fields or spin–orbit coupling. The free electrons' damping isn't calculated, but taken as 0.1 eV. The transitions between bands are smeared by 0.1 eV, and their lifetimes, which would smooth peaks and dips, are left out.", "A reflectance is a flat surface's at normal incidence, and the colour is that of its mirror reflection in daylight. They and ε are means over polarisations. The film is free-standing and has that mean ε, and the sunlight is AM1.5G. The sphere is far smaller than the wavelength, and a value for a range is a mean over photon energy. The dip is the lowest clear local minimum from 390 to 750 nm, and its place is only rough.", "r²SCAN puts the filled d bands of Cu too high, so any transitions from them begin too low, in a true metal by some tenths of an eV.", "The lowest plasmon is taken as the first energy at which ε₁ rises through zero with an ε₂ under 2, or under 5 if that zero is sharp. The strongest peak of energy loss can lie far higher. Over 8 eV ε₁ often grazes zero, so the plasmon can be many eV wide, and another zero could have counted. Its energy hasn't been tested against measurement."], "values": {"unscreened_plasma_energy_of_free_electrons_eV": 4.48, "least_unscreened_plasma_energy_over_polarisations_eV": 4.3, "polarisation_of_plasmon_and_onset": "none, as they are those of the mean ε", "lowest_plasmon_eV": 12.8, "interband_onset_eV": null, "reflectance_percent": {"450 nm": 28, "550 nm": 37, "633 nm": 48, "650 nm": 50}, "permittivity_at_633_nm": {"ε1": -3.0, "ε2": 7.0}, "dip_in_reflectance": {"wavelength_nm": 480, "reflectance_percent": 26}, "interband_ε2": {"0.5 eV": 86, "0.75 eV": 33, "1 eV": 13, "1.25 eV": 8.0, "1.5 eV": 6.9, "2 eV": 6.6, "3 eV": 7.9, "5 eV": 9.1}, "plasmonic_quality_−ε1/ε2_at_633_nm": 0.44, "colour_CIELAB": {"L*": 68, "a*": 9, "b*": 13, "C*": 16}, "sunlight_absorbed_by_an_opaque_piece_percent": 40, "daylight_through_a_10_nm_film_percent": 55, "width_of_hyperbolic_range_eV": 0.0, "absorption_of_a_small_sphere_in_water_um2_per_um3": {"400 to 700 nm": 27, "700 to 1350 nm": 8.8}, "mean_interband_ε2_from_800_to_2500_nm": 23}, "structure": {"cell": {"a": 4.606, "b": 13.813, "c": 6.555}, "sites": [["Sc", "4k", 0, 0, 0.2441], ["Sc", "8n", 0, 0.3305, 0.2464], ["Cu", "2b", 0.5, 0, 0], ["Cu", "4i", 0, 0.1629, 0], ["Cu", "4j", 0, 0.1684, 0.5], ["Au", "2c", 0.5, 0, 0.5]], "relaxed_in": "r²SCAN", "starting_structure": "a calculated one from the Alexandria database"}, "ground_state": {"method": "r²SCAN", "program": "dft", "energy_above_hull_meV_per_atom": 5, "magnetic_order": "none"}, "notes_on_the_results": {"notes": ["The free electrons' plasma energy is 4.48 eV (4.3 along a, 4.4 along b and 4.7 along c). The mean ε₁ first rises through zero at 2.34 eV, but with an ε₂ of 5.7 that is too damped to count as a plasmon. The lowest zero that is sharp, or has little loss, is the plasmon at 12.80 eV.", "Up to 8 eV, the mean ε₂ of the transitions between bands has local peaks of 9.8 at 3.8 eV and 10 at 5.3 eV. It is already over 1 at 0.3 eV, the lowest energy that is looked at, so no onset is given. A clear window, in which it stays under 1 just above the plasmon, is looked for only where the plasmon lies under 5 eV.", "Between 0.5 and 5 eV, a small sphere of it in water absorbs with its most prominent peak at 2.20 eV, where its cross-section for each volume is 34 μm² per μm³ and ε is −1.2 + 6.1i. By 5 eV that cross-section has risen further, to 41. The sphere's plasmon needs ε₁ near −3.5 and a small ε₂."]}, "run_times": {"this_property": ["r²SCAN single point with independent-particle optics (12 atoms, 320 k-points, 80-point k-mesh for the optics, 183 bands, k·p interpolation between the k-points): 2.5 min on 4 vCPUs (AMD EPYC)."]}}